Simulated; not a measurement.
{"formula": "SrPdAuGa2", "space_group": "I-4m2", "property": "electric field gradients and quadrupole couplings", "method": {"name": "r²SCAN", "program": "our DFT code", "known_error": "These runs use's own PAW data, which differ from the ground state's."}, "notes": ["The gradients are for atoms at rest. Vzz is the tensor's principal value of largest size. A coupling is the size of eQVzz/h, for the isotope's tabulated quadrupole moment Q (Stone, IAEA, INDC(NDS)-0833, 2021).", "Spin–orbit coupling is left out, which can move the gradients at and beside Au. In our tests it moved some heavy elements' by next to nothing, and Bi's in Bi₂Se₃ by over half."], "caution": "Some of these results are doubtful; see the notes after them.", "structure": {"cell": {"a": 4.559, "c": 10.028}, "sites": [["Sr", "2a", 0, 0, 0], ["Pd", "2c", 0, 0.5, 0.25], ["Au", "2d", 0, 0.5, 0.75], ["Ga", "4e", 0, 0, 0.3685]], "relaxed_in": "r²SCAN", "starting_structure": "a calculated one from the Alexandria database"}, "values": {"sites": {"Sr": {"Vzz_1e21_V_per_m2": -2.82, "asymmetry": 0.0, "isotope": "87Sr", "quadrupole_coupling_size_MHz": 20.8, "highest_NQR_line_MHz": 3.47}, "Pd": {"Vzz_1e21_V_per_m2": 5.63, "asymmetry": 0.0, "isotope": "105Pd", "quadrupole_coupling_size_MHz": 89.9, "highest_NQR_line_MHz": 27.0}, "Au": {"Vzz_1e21_V_per_m2": 9.81, "asymmetry": 0.0, "Vzz_axis": "along c", "isotope": "197Au", "quadrupole_coupling_size_MHz": 130, "highest_NQR_line_MHz": 64.9}, "Ga": {"Vzz_1e21_V_per_m2": 1.35, "asymmetry": 0.86, "isotope": "69Ga", "quadrupole_coupling_size_MHz": 5.58, "highest_NQR_line_MHz": 3.11}}}, "ground_state": {"method": "r²SCAN", "program": "our DFT code", "energy_above_hull_meV_per_atom": 41, "magnetic_order": "none"}, "notes_on_the_results": {"notes": ["By Löwdin's projections in our DFT code, Au's d orbitals hold 9.58 electrons, and dxy + dx²−y² − (dxz + dyz)/2 − dz² is −0.03, with z along the axis of Vzz. These counts move charge from anions to cations, so they compare only between sites with like neighbours, and to about 0.03 electron. A positive imbalance makes Vzz more positive, but uneven p orbitals, which aren't counted, often outweigh it.", "The gradient at Pd is what is left of large parts that cancel. In our repeats of gradients over 0.3 × 10²¹ V/m² that passed our other checks, our DFT code's and VASP's sizes differed by over a quarter at 3 of 36 sites of Pd.", "The gradient at Au is less sure than the known error says. Those of linear gold(I) were 11 to 38% too small, and those of square-planar gold(III) up to 1.9 mm/s off, most of all where the measured one is near zero.", "At Sr, Pd and Ga, a coarser mesh of k-points may change the gradient by up to a quarter, or by 0.04 × 10²¹ V/m² where it is small.", "Where the asymmetry is near 1, Vzz's sign and axis say little.", "The remaining notes are on the crystal's structure and ground state.", "The crystal lies 41 meV per atom above another structure of this formula, one from OQMD in space group P4/nmm."]}, "run_times": {"this_property": ["Our DFT code, r²SCAN single point with electric field gradients (5 atoms, 3,888 k-points): 81 s on 4 vCPUs (Intel Xeon).", "Our DFT code, r²SCAN single point with electric field gradients on a coarser k-mesh as a check (5 atoms, 2,025 k-points): 33 s on 4 vCPUs (Intel Xeon).", "Our DFT code, r²SCAN single point (5 atoms, 864 k-points): 29 s on 4 vCPUs (Intel Xeon).", "Together these used 9.5 vCPU-minutes."]}}